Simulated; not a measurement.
{"film": "amorphous Si₄O₅N₂", "guest": "K", "method": "Plane-wave PAW DFT in our DFT code, at Γ, in fixed periodic cells with one added atom of the guest. Many starts were proposed by a learned potential, and r²SCAN found every structure here, with a cutoff of 330 eV, coarse grids and a held total spin. Energies are single points at those structures, with a free spin and the program's search for lower electronic states, in r²SCAN, r²SCAN+rVV10 and PBEsol at 570 eV, and in HSE06 and DD-PBE0 at 510 eV. (The cutoffs are smooth, and the program's warnings quote their upper ends, 10% higher.) Another method may prefer another site, spin or path than r²SCAN's. DD-PBE0 is PBE0 with 1/ε∞ of exact exchange, here 0.39. A full shell with a wide gap was tested for a magnetic state only in r²SCAN. There is no spin–orbit coupling, and no thermal or zero-point term. A cell's highest filled and lowest empty Kohn–Sham levels are given where they lie at the guest, shifted for its images, which can put them outside the gap.", "cells": "The film is modelled by 6 periodic cells, with no surface, which were chosen from 32 for a low energy, a wide gap and few dangling bonds. First learned NEP potentials quenched them from the melt at a median rate of about 4 K/ps and a chosen density, with springs against gas molecules, and the learned PET-MAD-S 1.6 annealed those. r²SCAN, in an earlier build of our DFT code, then aged each by keeping whichever of over 100 local disturbances lowered it, and r²SCAN+rVV10 relaxed it to zero stress. This record uses 2 of them.", "check_against_measurements": "We found no measured energy of solution or charge level to check these against. Ten ions' bonds in silica, two silicate glasses and As₂Se₃ were a mean of 3.7% from those in X-ray absorption, and mostly too long, which missed our mark of 3%. The measured ions have compensating charges nearby, which these lack, and six are in a glass of another composition.", "known_errors": "Cells scatter by a median 0.14 eV, and in 10 trials another seed's first search moved the stablest energy by a mean of 0.15 eV (each about 6% of a typical one), and at worst by 0.65 eV. In cells four times as large, 9 energies at charge +1 moved by a mean of 0.02 eV (about 1%), 16 at +2 by 0.10 eV (2%), and 10 at higher charges by 0.25 eV (5%), and at worst by 0.53 eV. About a tenth of charged sites have a potential that is centred away from the guest, and can be further off. VASP's r²SCAN, at the same structures, differed from 21 energies of solution by a mean of 0.04 eV (1.5%). A search twice as hard found a site over 0.1 eV lower for 16 of 81 charges, and ended that much higher for 3. Real films have rarer and deeper sites, and other defects, than a few small cells do, and their density may differ.", "film_alone": {"atoms_in_a_cell": {"N": 20, "O": 50, "Si": 40}, "density_g_per_cm3": 2.5, "r²SCAN_permittivity_at_Γ_as_a_median_of_three_cells": {"static": 4.71, "optical": 2.55}, "gap_at_Γ_eV": {"r²SCAN": 4.7, "r²SCAN+rVV10": 4.6, "PBEsol": 4.09, "HSE06": 5.65, "DD-PBE0": 7.7}}, "definitions": "An energy of solution is that of moving one atom from its own crystal (bcc K, relaxed in each semilocal method on a dense mesh), or from the vacuum, to the lowest site found in a cell. Any electrons go to or from the middle of that method's gap. A real contact sets another Fermi level, and each eV higher adds the charge × 1 eV, so a negative energy needn't mean that the metal dissolves. A charge is the whole cell's, and needn't be the guest's oxidation state. Its images are corrected by Kumagai and Oba's scheme. Charges from 0 to +1 were tried. A learned potential relaxed over 100 starts in a cell, in its voids and its bonds, and at each charge r²SCAN relaxed the lowest few and some others. The guest replaces no atom, so a slow reaction with the film could end lower. A charge has values only if r²SCAN leaves no loose electron, hole or spin in the film in at least half of the cells, though the film's own bonds may take up or give a pair of electrons. A level under 0 or over the gap lies in a band. Two of the film's atoms count as bonded up to 0.33 Å over their covalent radii's sum, unless both are Si, Ge, B or P and they share two or more N, O or C neighbours. A bond is listed as broken or made only if their distance also changes by over 0.5 Å, and a metal's contacts with metals, Si or Ge aren't listed.", "stablest_charge_at_mid-gap": {"r²SCAN": "+1", "r²SCAN+rVV10": "+1", "PBEsol": "+1", "HSE06": "+1", "DD-PBE0": "+1"}, "its_mean_energy_of_solution_eV": {"from_its_crystal": {"r²SCAN": -2.09, "r²SCAN+rVV10": -2.31, "PBEsol": -1.96}, "from_the_free_atom": {"r²SCAN": -2.93, "r²SCAN+rVV10": -3.23, "PBEsol": -2.89, "HSE06": -2.87, "DD-PBE0": -3.05}}, "references'_moments_μB": {"the_free_atom": 1.0}, "methods_agree_on": {"the_sign_from_its_crystal": true, "the_sign_from_the_free_atom": true}, "by_charge": {"+1": {"mean_from_its_crystal_eV": {"r²SCAN": -2.09, "r²SCAN+rVV10": -2.31, "PBEsol": -1.96}, "mean_from_the_free_atom_eV": {"r²SCAN": -2.93, "r²SCAN+rVV10": -3.23, "PBEsol": -2.89, "HSE06": -2.87, "DD-PBE0": -3.05}, "r²SCAN_lowest_sites": {"cell 1": {"from_its_crystal_eV": -2.14, "charge_correction_in_that_eV": 0.41, "film's_bonds_changed": "none", "neighbours_Å": "O 2.71, N 2.73, O 2.79, N 2.96, N 3.21, O 3.21, O 3.29", "guest's_Bader_charge_e": 0.89, "cell's_moment_μB": 0, "atoms_within_3.6_Å_of_the_guest_xyz": "O 1.96 1.50 1.11; N -1.66 -1.86 1.12; O -0.39 -0.34 2.74; N -1.50 0.83 -2.42; N -0.36 -2.04 -2.46; O -3.00 1.11 -0.28; O 0.94 2.10 -2.35; Si -1.15 -1.77 2.77; Si -1.06 -0.67 -3.25; N 3.48 -0.21 -0.28; Si 3.28 1.41 0.16"}, "cell 2": {"from_its_crystal_eV": -2.04, "charge_correction_in_that_eV": 0.43, "film's_bonds_changed": "none", "neighbours_Å": "O 2.70, O 2.71, O 2.90, O 3.00, O 3.13, O 3.18, N 3.26", "guest's_Bader_charge_e": 0.91, "cell's_moment_μB": 0, "atoms_within_3.6_Å_of_the_guest_xyz": "O 0.45 0.51 2.61; O -0.17 0.62 -2.64; O -1.27 -2.61 0.01; O 1.98 -1.28 1.86; O 1.23 -2.77 -0.75; O 1.23 2.48 -1.56; N -1.95 1.64 2.03; O -2.01 -1.06 -2.53; Si -0.95 1.02 3.30"}}}}, "charges_with_no_value": {"0": "In r²SCAN much of the spin lies in the film, away from the guest, in most or all of the cells."}, "run_times": ["the guest's starting places, by geometry alone, 2 runs: 22 to 26 s each on 4 vCPUs (Intel Xeon).", "relaxations with a learned potential, and not DFT, 8 runs (111 atoms): 7 to 35 s each on one shared H100.", "relaxations at each charge, in r²SCAN at the searches' cutoff, in our DFT code, 2 runs (111 atoms): 428 to 1,386 s each on 8 vCPUs (AMD EPYC 9755, Intel Xeon).", "single points in r²SCAN, then r²SCAN+rVV10, then PBEsol, with the search for lower states, in our DFT code, 4 runs (110 to 111 atoms): 56 to 82 s each on 8 vCPUs (AMD EPYC, Intel Xeon).", "single points in HSE06, then DD-PBE0, with the search for lower states, in our DFT code, 2 runs (110 atoms): 13 s each on one H200.", "single points in HSE06, then DD-PBE0, with the search for lower states, in our DFT code, 2 runs (111 atoms): 16 to 19 s each on one H100.", "relaxations of the film with the guest taken out, in r²SCAN at the searches' cutoff, in our DFT code, 2 runs (110 atoms): 121 to 131 s each on 4 vCPUs (Intel Xeon).", "the free atom in r²SCAN, in our DFT code (1 atoms): 40 s on 8 vCPUs (AMD EPYC).", "the free atom in r²SCAN+rVV10, in our DFT code (1 atoms): 37 s on 8 vCPUs (AMD EPYC).", "the free atom in PBEsol, in our DFT code (1 atoms): 19 s on 8 vCPUs (AMD EPYC).", "the free atom in HSE06, in our DFT code (1 atoms): 25 s on 8 vCPUs (AMD EPYC).", "the free atom in DD-PBE0, in our DFT code (1 atoms): 61 s on 8 vCPUs (AMD EPYC).", "the guest's own crystal, relaxed in r²SCAN, in our DFT code (1 atoms): 12 s on 8 vCPUs (AMD EPYC).", "the guest's own crystal, relaxed in r²SCAN+rVV10, in our DFT code (1 atoms): 15 s on 8 vCPUs (AMD EPYC).", "the guest's own crystal, relaxed in PBEsol, in our DFT code (1 atoms): 11 s on 8 vCPUs (AMD EPYC)."]}